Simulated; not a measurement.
{"formula": "UBC", "space_group": "Cmcm", "property": "magnetic ordering temperature, exchange couplings and magnons", "method": {"name": "r²SCAN linear response, with a classical Monte Carlo", "program": "The DFT code and UppASD 6.0.2"}, "notes": ["The spins are turned slightly, with all the electrons free to relax, and the energy is mapped on E = −Σ J e·e over pairs of unit vectors, so a positive J favours parallel spins.", "The response is on a k-mesh of 600 points, with 132 empty bands and a smearing of 0.1 eV.", "The Curie–Weiss temperature is much rougher than an ordering temperature, and can have the wrong sign where couplings compete.", "The remaining notes are on the crystal's structure and ground state.", "A partly filled 5f shell has several states in r²SCAN, and a calculation can end in one that is up to 0.1 eV per atom above the lowest, with another gap and another ranking of the magnetic orders. In our tests, r²SCAN's volumes for metals with moments on uranium ran from 4% too small to 7% too large. In our tests against measurement, r²SCAN bound uranium's carbides too weakly, by 0.05 to 0.3 eV per atom, and most where they have least carbon.", "DFT can miss strong correlation in the 5f bands of uranium, so the real states at the Fermi level may be quite different.", "r²SCAN can give a metal moments that are too large, or that the real one lacks, and can choose the wrong order."], "caution": "Some of these results are doubtful; see the notes after them.", "structure": {"cell": {"a": 3.658, "b": 12.001, "c": 3.321}, "sites": [["U", "4c", 0, 0.1385, 0.25], ["B", "4c", 0, 0.4649, 0.25], ["C", "4c", 0, 0.3342, 0.25]], "relaxed_in": "r²SCAN", "starting_structure": "a calculated one from the Materials Project"}, "values": {"neel_temperature_K": null}, "measured": ["Measurements find no magnetic order, down to 4.2 K, by magnetic susceptibility (from a paper on the web site osti.gov)."], "ground_state": {"method": "r²SCAN", "program": "dft", "energy_above_hull_meV_per_atom": 0, "magnetic_order": "antiferromagnetic"}, "notes_on_the_results": {"notes": ["Because of the f moments of U, none of the figures below is given as a value.", "In this calculation it is a metal. Its spins are U 1.22 μB, with what they induce around them. Spin–orbit coupling is left out, and the functional describes the f moments of U badly, so what follows may be far from the truth.", "The chief couplings in meV, each with the first atom's number of such neighbours and how their spins lie: U–U +27.7 (2 at 3.32 Å, parallel), −4.9 (2 at 3.64 Å, opposed), −0.2 (2 at 3.64 Å, parallel), +4.3 (2 at 3.66 Å, opposed), +3.1 (2 at 3.72 Å, parallel), −3.6 (4 at 4.94 Å, opposed), +2.5 (2 at 5.21 Å, opposed), +1.8 (2 at 5.21 Å, opposed).", "All of one atom's couplings add up to: U +75.2 meV. In such a sum each counts as positive where it favours this order. The model fades them out between 7 and 14 Å, and each sum is of the faded ones, though the chief couplings are given whole. Pairs that the crystal's symmetry relates have different couplings in this order, which no Heisenberg model on a rigid lattice would give. The couplings are therefore averaged, and then add up to: U +68.7 meV. In the model, parallel spins lie 1.8 meV per spin above this order, with the structure held.", "Cooled in UppASD, the model ends in another collinear order, 7.0 meV per spin below this order. That gain is 16.9% of the cooled state's energy. In that state the U–U pairs at 4.94 Å that are opposed in this order have a mean cosine of +1.00, and the U–U pairs at 5.21 Å that are opposed in this order have a mean cosine of +1.00. That is for the averaged couplings. With those that were calculated, a small turn lowers this order's energy.", "In a classical Monte Carlo (UppASD) the cooled state orders at 198 K, against 320 K in mean field. That state isn't the collinear order that was calculated. Couplings from small turns may not hold so far from the calculated order, so they suggest only that turning some spins would lower it. The Curie–Weiss temperature is +252 K.", "The remaining notes are on the crystal's structure and ground state.", "The ground state's moments on uranium are the spins alone, without the orbital moments that spin–orbit coupling brings. The real moments on uranium, and their order, may be quite different, and in many such metals they vanish."]}, "run_times": {"this_property": ["r²SCAN single point (12 atoms, 100 k-points, spin-polarised, light settings): 32 s on 4 vCPUs (AMD EPYC).", "r²SCAN single point with exchange couplings (12 atoms, 600 k-points, spin-polarised): 35 min on 16 vCPUs (AMD EPYC).", "UppASD, classical Heisenberg Monte Carlo temperature scan with the model's ground state (4 spins and 600 couplings per cell, supercells of some thousands of spins): 72 s on 16 vCPUs (AMD EPYC).", "Together these used 9.7 vCPU-hours."]}}